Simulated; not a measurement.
{"reaction": "ReCp(CO)2(N2) → ReCp(CO)(N2) + CO", "what": "Loss of CO from dicarbonyl(cyclopentadienyl)(dinitrogen)rhenium as a neutral molecule, in the gas", "ligands": {"Cp": "cyclopentadienyl", "CO": "carbonyl", "N2": "dinitrogen"}, "about": "Each species is calculated as one uncharged molecule in vacuum, in its lowest form found, whatever its form in a real solid, liquid or vapour. Molecules are chosen to fill series, and some have never been made.", "series": ["Loss of CO from ReCp(CO)2Z (Z neutral) as a neutral molecule, in the gas"], "method": {"program": "The DFT code, in Gaussian basis sets, with all electrons and scalar relativity (X2C).", "structures": "Shapes, conformers and spins were searched with the learned potential OrbMol-v2. The lowest few of each spin were then relaxed in PBE0-D3(BJ), which also gave the harmonic vibrations. That used x2c-TZVPPall on C and H, and the energies' basis on other atoms.", "energies": "Single points on those structures, each with a search for lower electronic states, in x2c-TZVPPall (quadruple zeta from K on) with added diffuse functions, and with no counterpoise correction. Open shells are unrestricted, and so is a singlet where that lowers it. Each species has the spin that is lowest in ωB97M-V, which is the main method. ωB97M(2) is a double hybrid. Its second-order term can fail badly for a partly filled d shell, above all in the first row.", "CCSD(T)": "On restricted Hartree–Fock orbitals, in x2c-TZVPPall, plus MP2's change on going to x2c-QZVPPall with added diffuse functions. Hf to Hg instead have cc-pwCVTZ-PP and cc-pwCVQZ-PP, with core potentials. The valence is correlated, with any shells just under it, and the rest is frozen. It isn't extrapolated to a complete basis.", "thermal_terms": "An ideal gas at 1 bar, of rigid rotors with PBE0-D3(BJ)'s unscaled harmonic vibrations. The entropy of modes under about 100 cm⁻¹ is damped by Grimme's formula. Only one conformer counts, so entropies and free energies of floppy molecules are rough. All the methods share these terms, and the spin–orbit shift.", "charges_and_bond_orders": "Intrinsic charges and spin populations come from the DFT code's own form of intrinsic atomic orbitals, and bond orders are Wiberg–Mayer indices in similar orbitals.", "spin_orbit_coupling": "Its shift is that of self-consistent two-component PBE0, in a triple-zeta basis with spin–orbit core potentials on heavy atoms. A light degenerate radical has its first-order lowering instead, and a free F, Cl or Br atom has its hydride's shift plus that lowering (an atom's from the DFT code's built-in PBE atom)."}, "check_against_measurements": "This reaction counts as unchecked, as the check had too few cases like it. On 25 measured binding enthalpies of neutral ligands (mostly CO on transition metals, and amines and ethers on group 13), ωB97M-V is off by a mean of 13 kJ/mol (12%), and misses the marks that were set beforehand.", "check_of_the_search": "Of 139 random reactions that were searched again, with 2.5 times the effort and other random starts, 0 of 263 species and 2 of 32 saddles came out over 4 kJ/mol lower. The largest fall in a barrier was 41 kJ/mol (13%). The reaction enthalpies moved by a mean of 0.1 kJ/mol (0.04%). That leaves out 1 whose repeat hadn't ended.", "doubts": ["Some of these results are doubtful; see the notes after them."], "products_less_reactants": {"enthalpy_at_298_K_kJ_per_mol": {"ωB97M-V": 271.7, "PBE0-D3(BJ)": 297.0, "r²SCAN-D4": 302.8, "ωB97M(2)": 283.7, "CCSD(T)": 270.4}, "agreement": "The 5 values agree on its sign. They span 32 kJ/mol, or 12% of ωB97M-V's.", "its_parts_kJ_per_mol": {"ωB97M-V electronic energy": 284.7, "spin–orbit shift": -4.5, "PBE0-D3(BJ) zero-point energy": -11.7, "heating to 298 K": 3.3}, "PBE0-D3(BJ)_entropy_at_298_K_J_per_mol_K": 163, "ωB97M-V_Gibbs_energy_at_1_bar_kJ_per_mol": {"298 K": 223, "500 K": 189, "700 K": 156}, "D3(BJ)_dispersion's_part_of_PBE0's_value_kJ_per_mol": 9.9}, "the_broken_bond_in_PBE0-D3(BJ)": {"ligand": "CO", "distances_Å": {"Re–C": 1.904}, "bond_order": 1.18, "relaxed_force_constant_N_per_m": 392, "ligand's_intrinsic_charge_e": -0.13, "ligand's_Bader_charge_e": -0.33, "electronic_energy_to_part_the_unrelaxed_fragments_kJ_per_mol": 332, "their_relaxation_afterwards_kJ_per_mol": {"the rest": -18, "the ligand": -4}}, "ceilings_on_the_rate": {"method": "A rough ceiling, as no path was searched: the equilibrium constant, times the rate at which the two products would rejoin if every collision of hard spheres 5 Å across did so, and at most kT/h. A barrier to rejoining, a change of spin or the need to line up makes the real rate lower, perhaps by powers of ten. It's the forward rate alone, in the high-pressure limit, so a small molecule at a reactor's pressure can be far slower, and a surface far faster. The rates aren't checked against measurements, and an error of 10 kJ/mol changes one 8-fold at 300 °C. The methods share their entropies, whose error can be tenfold too, and isn't in the spread.", "200 °C": {"log10_of_the_rate_per_s": {"ωB97M-V": -11.5, "PBE0-D3(BJ)": -14.3, "r²SCAN-D4": -14.9, "ωB97M(2)": -12.8, "CCSD(T)": -11.4}, "spread_across_methods_in_powers_of_ten": 3.6, "in_ωB97M-V": {"set_by": "the products' parting", "ΔH_kJ_per_mol": 271, "log10_of_the_prefactor_of_exp(−ΔH/RT)_per_s": 18.4}}, "300 °C": {"log10_of_the_rate_per_s": {"ωB97M-V": -6.3, "PBE0-D3(BJ)": -8.6, "r²SCAN-D4": -9.1, "ωB97M(2)": -7.4, "CCSD(T)": -6.2}, "spread_across_methods_in_powers_of_ten": 3.0, "in_ωB97M-V": {"set_by": "the products' parting", "ΔH_kJ_per_mol": 270, "log10_of_the_prefactor_of_exp(−ΔH/RT)_per_s": 18.3}}, "400 °C": {"log10_of_the_rate_per_s": {"ωB97M-V": -2.6, "PBE0-D3(BJ)": -4.6, "r²SCAN-D4": -5.1, "ωB97M(2)": -3.6, "CCSD(T)": -2.5}, "spread_across_methods_in_powers_of_ten": 2.5, "in_ωB97M-V": {"set_by": "the products' parting", "ΔH_kJ_per_mol": 269, "log10_of_the_prefactor_of_exp(−ΔH/RT)_per_s": 18.3}}}, "species": [{"species": "ReCp(CO)2(N2)", "name": "dicarbonyl(cyclopentadienyl)(dinitrogen)rhenium", "formula": "C7H5N2O2Re", "spin": "singlet", "spins_tried": ["singlet", "triplet", "quintet"], "starts_relaxed": {"by the learned potential": 34, "by DFT, until clearly higher": 4}, "in_PBE0-D3(BJ)": {"bonds_to_the_centre": [{"ligand": "Cp", "count": 1, "binds": "by 5 of its 5 possible donor atoms", "distances_Å": {"Re–C": [2.256, 2.258, 2.299, 2.3, 2.302]}, "sum_of_those_bonds'_orders": 1.33, "ligand's_intrinsic_charge_e": -0.28}, {"ligand": "CO", "count": 2, "distances_Å": {"Re–C": 1.904}, "bond_order": 1.18, "relaxed_force_constant_N_per_m": 392, "ligand's_intrinsic_charge_e": -0.13}, {"ligand": "N2", "count": 1, "distances_Å": {"Re–N": 1.967}, "bond_order": 0.71, "relaxed_force_constant_N_per_m": 270, "ligand's_intrinsic_charge_e": -0.06}], "angles_degrees": {"C–Re–C": [89], "C–Re–Cp": [125], "C–Re–N": [91, 92], "Cp–Re–N": [125]}, "centre's_charge_e": {"intrinsic": 0.6, "Bader": 1.25}, "dipole_moment_D": 4.43, "highest_filled_level_eV": -6.4, "orbital_gap_eV": 5.58, "zero_point_energy_kJ_per_mol": 291.7, "entropy_at_298_K_J_per_mol_K": 442, "strongest_harmonic_infrared_bands_[cm⁻¹,km/mol]": [[534, 49], [626, 42], [2031, 1204], [2081, 1023], [2287, 535]], "atoms_Å": "Re 0.000 0.000 0.000; C 0.450 2.186 0.551; C 1.429 1.368 1.177; C 0.789 0.507 2.101; C -0.616 0.772 2.031; C -0.821 1.803 1.079; H 0.635 2.965 -0.170; H 2.489 1.394 0.977; H 1.272 -0.210 2.744; H -1.381 0.296 2.623; H -1.771 2.240 0.818; C -0.598 -1.782 0.303; O -0.981 -2.835 0.561; C -1.235 0.147 -1.441; O -2.017 0.296 -2.271; N 1.413 -0.625 -1.217; N 2.258 -0.926 -1.867"}}, {"species": "ReCp(CO)(N2)", "name": "carbonyl(cyclopentadienyl)(dinitrogen)rhenium", "formula": "C6H5N2ORe", "spin": "singlet", "spins_tried": ["singlet", "triplet", "quintet"], "electronic_energies_of_other_low_spins_over_this_one_kJ_per_mol": {"triplet": {"ωB97M-V": 12.9, "PBE0-D3(BJ)": 14.3, "r²SCAN-D4": 11.7, "ωB97M(2)": 31.5}}, "starts_relaxed": {"by the learned potential": 56, "by DFT, until clearly higher": 4}, "in_PBE0-D3(BJ)": {"bonds_to_the_centre": [{"ligand": "Cp", "count": 1, "binds": "by 5 of its 5 possible donor atoms", "distances_Å": {"Re–C": [2.158, 2.161, 2.246, 2.262, 2.264]}, "sum_of_those_bonds'_orders": 1.94, "ligand's_intrinsic_charge_e": -0.24}, {"ligand": "CO", "count": 1, "distances_Å": {"Re–C": 1.897}, "bond_order": 1.27, "relaxed_force_constant_N_per_m": 373, "ligand's_intrinsic_charge_e": -0.18}, {"ligand": "N2", "count": 1, "distances_Å": {"Re–N": 1.949}, "bond_order": 0.78, "relaxed_force_constant_N_per_m": 274, "ligand's_intrinsic_charge_e": -0.11}], "angles_degrees": {"C–Re–Cp": [123], "C–Re–N": [95], "Cp–Re–N": [127]}, "centre's_charge_e": {"intrinsic": 0.53, "Bader": 1.08}, "dipole_moment_D": 3.49, "highest_filled_level_eV": -5.83, "orbital_gap_eV": 3.16, "zero_point_energy_kJ_per_mol": 266.6, "entropy_at_298_K_J_per_mol_K": 407, "strongest_harmonic_infrared_bands_[cm⁻¹,km/mol]": [[453, 18], [520, 18], [1016, 22], [2019, 1302], [2232, 730]], "atoms_Å": "Re 0.000 0.000 0.000; C 1.477 1.516 0.798; C 1.152 0.597 1.833; C -0.262 0.678 2.035; C -0.792 1.658 1.133; C 0.310 2.207 0.393; H 2.465 1.662 0.385; H 1.844 -0.028 2.374; H -0.835 0.120 2.759; H -1.820 1.980 1.087; H 0.257 2.984 -0.353; C -0.502 -1.757 0.510; O -0.816 -2.771 0.967; N -1.237 0.105 -1.503; N -1.947 0.240 -2.349"}}, {"species": "CO", "name": "carbon monoxide", "formula": "CO", "smiles": "[C-]#[O+]", "spin": "singlet"}], "notes_on_the_results": {"doubts": ["In ωB97M-V the triplet of ReCp(CO)(N2) is only 13 kJ/mol higher, which is too little to be sure of its spin."]}, "run_times": ["search over shapes, conformers and spins, with the learned potential OrbMol-v2, 3 runs (2 to 17 atoms): 11 to 150 s each on 4 vCPUs (AMD EPYC, Intel Xeon).", "PBE0-D3(BJ) relaxations and vibrations, in the DFT code, 2 runs (15 to 17 atoms): 1,960 to 2,897 s each on 8 vCPUs (AMD EPYC).", "single points in four functionals, with PBE0's charges and bond orders, in the DFT code, 3 runs (15 to 17 atoms): 326 to 858 s each on 8 vCPUs (AMD EPYC).", "PBE0-D3(BJ) relaxations and vibrations, in the DFT code (2 atoms): 6 s on 4 vCPUs (AMD EPYC).", "single points in four functionals, with PBE0's charges and bond orders, in the DFT code (2 atoms): 9 s on 4 vCPUs (AMD EPYC).", "PBE0 single points without and with spin–orbit coupling, in the DFT code, 2 runs (15 to 17 atoms): 29 to 37 s each on 8 vCPUs (AMD EPYC).", "CCSD(T) in a triple-zeta basis, and MP2 in a quadruple-zeta one, in the DFT code (17 atoms): 30 s on one H200.", "CCSD(T) in a triple-zeta basis, and MP2 in a quadruple-zeta one, in the DFT code (15 atoms): 550 s on 32 vCPUs (AMD EPYC).", "PBE0 single points without and with spin–orbit coupling, in the DFT code (2 atoms): 3 s on 4 vCPUs (AMD EPYC).", "CCSD(T) in a triple-zeta basis, and MP2 in a quadruple-zeta one, in the DFT code (2 atoms): 3 s on 4 vCPUs (AMD EPYC).", "PBE0-D3(BJ) single points of the two unrelaxed fragments, in the DFT code (15 atoms): 110 s on 8 vCPUs (AMD EPYC)."]}